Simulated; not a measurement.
{"formula": "Sr6Pd2Cu", "space_group": "C2/m", "property": "Bader charges", "method": {"name": "r²SCAN+rVV10, with Bader's analysis of the density", "program": "our DFT code", "known_error": "In our tests on over 100 crystals, our DFT code's and VASP's mean charges of an element differed by 0.01 e in the median, and by about 0.3 e at most, in perchlorates, where our DFT code's match a calculation with all the electrons."}, "notes": ["Sites are numbered by element in the order of the structure's list, and are given only where an element's atoms differ by 0.05 e or more.", "A Bader charge is not an oxidation state: in a salt it's usually smaller, and in an alloy it also counts how the atoms share the space.", "Our own script averages the atoms' charges, and gives any maximum of the density on a bond between two like atoms of a non-metal or metalloid to those atoms.", "Electrons between the atoms, as in an electride, count as an atom's unless the density has a maximum there."], "values": {"mean_charges_e": {"Sr": 0.98, "Pd": -2.04, "Cu": -1.81}, "charges_of_unlike_sites_e": {"Sr1": 0.97, "Sr2": 1.04, "Sr3": 0.93}, "mean_basin_volumes_Å3": {"Sr": 33.5, "Pd": 50.0, "Cu": 49.1}}, "structure": {"cell": {"a": 18.835, "b": 4.407, "c": 8.605, "beta": 101.3}, "sites": [["Sr", "4i", 0.1656, 0, 0.0918], ["Sr", "4i", 0.1699, 0, 0.5754], ["Sr", "4i", 0.4968, 0, 0.7507], ["Pd", "4i", 0.3342, 0, 0.6686], ["Cu", "2a", 0, 0, 0]], "relaxed_in": "r²SCAN+rVV10", "starting_structure": "a calculated one from the Alexandria database"}, "ground_state": {"method": "r²SCAN+rVV10", "program": "our DFT code", "energy_above_hull_meV_per_atom": 85, "magnetic_order": "none"}, "run_times": {"this_property": ["Our DFT code, r²SCAN+rVV10 single point with Bader charges (9 atoms, 288 k-points): 28 s on 16 vCPUs (Intel Xeon)."]}}